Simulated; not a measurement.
{"step": "CHCHCCHCH* → CHCHC* + C2H2*", "face": "Mo(110)", "about": "Part of a network of reactions for the thermal atomic layer deposition of Mo on itself. The slab was cut from the crystal at rev-vdW-DF2's lattice (a = 3.149 Å), and is 6.7 Å thick, with its lowest 50% of atoms held. In rev-vdW-DF2's tests of this slab with Cl, CO and an adatom, a finer k-mesh than the energies' moved an energy of adsorption by up to 0.03 eV (1.5%), a wider cell (where the site was the same) by 0.02 eV (0.8%), and more held layers by 0.02 eV (0.9%), where the percentages are of those energies' mean size. ", "method": "Plane-wave PAW DFT in our DFT code. rev-vdW-DF2 made the structures and vibrations, from starts that learned potentials proposed, and r²SCAN+rVV10, optB88-vdW and RPBE are single points on those structures. optB88-vdW is close kin to rev-vdW-DF2, so their agreement shows little, and RPBE has no dispersion, so it binds large fragments too weakly. A star marks what is adsorbed. Each fragment is alone in its cell on a clean face, where a film that grows is crowded and rough. Energies are electronic, with no zero-point energy unless they say so. The slab is Mo64, with its lowest 32 atoms held, in a cell of 1.12 nm² by 22.5 Å, with a dipole correction. Its k-mesh is 2×2 shifted for structures and 3×3 for energies, which are extrapolated from a Gaussian smearing of 0.2 eV. Each energy had a search for lower electronic states. rev-vdW-DF2's also tested for a magnet, and the other methods have spin only where it found one. Wavenumbers are with the slab held still, so by the reduced mass the stretch of a bond to one of its atoms is too low, by up to about half where that atom is much the lighter. Reactants and products are each at their lowest found, and apart, from runs that aren't among those timed here. Atoms count as bonded within 1.22 times the sum of their covalent radii plus 0.1 Å, and hollows of different stacking aren't told apart.", "search": "The learned potential PET-MAD began 18 scans and 40 guesses with the bonds half made, and refined the lowest, which it also tried at 24 other places. Another learned potential climbed from 32 copies of the lowest tops. DFT tried 3 of the lowest paths, and a lower one may exist. Moves between sites and conformers are taken to be faster than the step. One calculator jumped between all these structures, which is the likely cause of any warning on its trajectory's energy.", "known_errors": ["Against 15 barriers of small molecules on Ru, Rh, Ir and NiAl, derived from measurements (three are those of functionals that match molecular beams, one of them RPBE), the mean absolute error was 0.41 eV (46% of the mean size) in rev-vdW-DF2, 0.50 (55%) in r²SCAN+rVV10, 0.35 (39%) in optB88-vdW and 0.16 (18%) in RPBE. On average rev-vdW-DF2 put the 7 from the gas 0.56 eV (77%) too low, the 5 splittings on the surface 0.29 eV (31%) too low and the 3 recombinations 0.28 eV (22%) too high. In rev-vdW-DF2, 29 differences between them of over 0.2 eV (0.87 on average) were 58% off, and 86% had the right sign. So rev-vdW-DF2 missed our pass mark (0.2 eV and 25%, with differences under 50% off and 85% right in sign). RPBE met it. Trends between faces are barely tested. No measured case had a halogen, a precursor or a large ligand, or was on Mo or a silicide.", "A random 162 steps were searched again on PET-MAD alone, about three times as hard and from another seed. In rev-vdW-DF2 its top was over 0.1 eV lower (about 14% of a typical barrier) in 24, and that much higher in 11. Only 10 of the lower ones were converged saddles that lead to the products, and those were at most 0.5 eV lower.", "As a test of the program alone, VASP made r²SCAN+rVV10 single points on the same structures for 1099 steps of smaller fragments without spin. Its barriers differed from our DFT code's by a mean 0.004 eV (0.6% of their mean size), and by at most 0.03."], "outcome": "The top is a saddle that was converged on DFT's forces, with a negative curvature along its mode. DFT relaxations from its two sides gave the structures before and after it. Those could stop at 0.05 eV/Å, so either may be a shelf and no true minimum.", "top_above_the_reactants_eV": {"rev-vdW-DF2": 0.59, "r²SCAN+rVV10": 0.61, "optB88-vdW": 0.65, "RPBE": 0.61, "range": "0.06 eV, 10% of their mean size (0.06 eV without RPBE)"}, "reaction_energy_eV": {"rev-vdW-DF2": -0.74, "r²SCAN+rVV10": -0.89, "optB88-vdW": -0.68, "RPBE": -0.75, "range": "0.21 eV, 27% of their mean size (0.21 eV without RPBE)", "signs": "agree"}, "rates": {"about": "By transition-state theory, at kT/h over the highest in free energy of the top and the two sides, with no tunnelling, diffusion or count of equivalent paths. Where two fragments meet, a constant is per site, and is to be multiplied by both coverages. The adsorbate's atoms vibrate harmonically on a rigid slab, with imaginary modes and those under 50 cm⁻¹ raised to that, which understates the entropy of what is loosely bound.", "°C": [200, 300, 400], "forward": {"rev-vdW-DF2_zero_point_change_to_the_top_eV": -0.05, "rev-vdW-DF2_prefactor_over_the_top_at_300_°C_per_s": "7.8e+12", "log10_rate_constant_per_s": {"rev-vdW-DF2": [7.0, 8.1, 8.9], "r²SCAN+rVV10": [6.8, 7.9, 8.7], "optB88-vdW": [6.4, 7.6, 8.4], "RPBE": [6.9, 8.0, 8.8], "range": [0.6, 0.5, 0.5], "range_without_RPBE": [0.6, 0.5, 0.5]}}, "backward": {"rev-vdW-DF2_zero_point_change_to_the_top_eV": 0.0, "rev-vdW-DF2_prefactor_over_the_top_at_300_°C_per_s": "5.1e+12", "log10_rate_constant_per_s": {"rev-vdW-DF2": [-1.5, 1.0, 2.7], "r²SCAN+rVV10": [-3.3, -0.5, 1.5], "optB88-vdW": [-1.5, 1.0, 2.8], "RPBE": [-1.8, 0.8, 2.6], "range": [1.8, 1.5, 1.3], "range_without_RPBE": [1.8, 1.5, 1.3]}}}, "in_rev-vdW-DF2": {"apart": {"CHCHCCHCH*": "C to 3 Mo (×3); C to 1 Mo (×2)", "C2H2*": "C to 3 Mo (×2)", "CHCHC*": "C to 4 Mo; C to 2 Mo; C to 3 Mo"}, "along_the_path": {"before": {"eV_against_the_top_on_the_structures_mesh": -0.34, "parting_C3–C5_Å": 1.5, "bonded": "C to 3 Mo (×4); C to 1 Mo"}, "top": {"eV_against_the_top_on_the_structures_mesh": 0.0, "parting_C3–C5_Å": 1.98, "bonded": "C to 3 Mo (×4); C to 1 Mo"}, "after": {"eV_against_the_top_on_the_structures_mesh": -0.14, "parting_C3–C5_Å": 2.44, "bonded": "C to 3 Mo (×4); C to 1 Mo"}}, "at_the_top": {"bonds_to_the_slab_Å": {"C1–Mo(s)": [2.18, 2.25, 2.27], "C3–Mo(s)": [2.27, 2.31, 2.37], "C5–Mo(s)": [2.13, 2.13, 2.14], "C6–Mo(s)": [2.28], "C8–Mo(s)": [2.18, 2.27, 2.54]}, "own_bonds_Å": {"C1–H2": 1.1, "C1–C3": 1.45, "C3–H4": 1.1, "C5–C6": 1.43, "C6–H7": 1.1, "C6–C8": 1.44, "C8–H9": 1.11}, "bader_charge_e": -2.31, "bader_charges_e": {"C1": -0.64, "H2": 0.05, "C3": -0.43, "H4": 0.07, "C5": -0.73, "C6": -0.09, "H7": 0.04, "C8": -0.59, "H9": 0.0}, "work_function_eV": {"clean": 4.84, "with_it": 4.34}, "d_band_centre_of_the_bonded_atoms_when_clean_eV": -0.21, "largest_move_of_a_slab_atom_Å": 0.23, "wavenumbers_cm-1": "204i 194 256 300 311 369 377 401 427 463 510 592 709 757 839 855 984 1004 1069 1113 1139 1161 1281 2826 2933 2984 3015", "structure_Å": "C1 0.00 0.00 1.59; H2 -0.45 0.32 2.55; C3 1.18 -0.83 1.70; H4 1.47 -1.16 2.71; C5 2.97 -0.05 1.35; C6 4.10 0.23 2.18; H7 4.03 0.88 3.06; C8 5.38 -0.19 1.65; H9 6.24 0.14 2.27; Mo(s) 1.50 0.97 0.19; Mo(s) -0.19 -1.65 0.08; Mo(s) -1.22 0.93 0.04; Mo(s) 2.55 -1.71 0.07; Mo(s) 4.29 0.95 0.02; Mo(s) 5.33 -1.72 0.10; Mo(s) 7.04 0.86 0.04"}}, "run_times": ["a search for a fragment's poses with the learned potential PET-MAD (73 atoms): 310 s on 16 vCPUs (AMD EPYC).", "a search for a step's saddles with the learned potential PET-MAD (73 atoms): 744 s on 16 vCPUs (AMD EPYC).", "rev-vdW-DF2 search for a saddle and its ends in our DFT code, with the learned potential PET-MAD choosing the steps, 2 runs (73 atoms): 301 to 416 s each on 16 vCPUs (AMD EPYC).", "rev-vdW-DF2 relaxation of a slab in our DFT code (64 atoms): 29 s on 16 vCPUs (AMD EPYC).", "rev-vdW-DF2 single point on a slab in our DFT code, with a search for lower electronic states, 3 runs (64 to 73 atoms): 19 to 340 s each on 16 vCPUs (AMD EPYC).", "r²SCAN+rVV10 single point on a slab in our DFT code, with a search for lower electronic states, 2 runs (64 to 73 atoms): 115 to 123 s each on 16 vCPUs (AMD EPYC).", "optB88-vdW single point on a slab in our DFT code, with a search for lower electronic states, 2 runs (64 to 73 atoms): 37 to 57 s each on 16 vCPUs (AMD EPYC).", "RPBE single point on a slab in our DFT code, with a search for lower electronic states, 2 runs (64 to 73 atoms): 32 to 49 s each on 16 vCPUs (AMD EPYC).", "searches for saddles and their ends with a learned potential, and not DFT (73 atoms): 15 s on one shared H100.", "rev-vdW-DF2 force constants of an adsorbate by finite differences in our DFT code, 2 runs (73 atoms): 330 to 502 s each on 16 vCPUs (AMD EPYC)."]}